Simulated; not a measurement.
{"formula": "Sr2Rh2Ga", "space_group": "C2/c", "property": "plasma frequency and Fermi velocity", "method": {"name": "r²SCAN", "program": "The DFT code and BoltzTraP2 26.3.1", "known_error": "In our tests on 28 metals, its plasma frequencies missed the measured ones by 13% in the median and were mostly too high, most of all in the magnets Fe and FeSn, at 1.7 and 2.6 times the measured."}, "notes": ["BoltzTraP2 interpolated the bands from 690 irreducible k-points. The sums over the Fermi surface are at 300 K, without spin–orbit coupling. The plasma frequency is Drude's, unscreened. All electrons are taken to have one mean free path λ, which isn't calculated. Correlations that make electrons heavier are left out."], "structure": {"cell": {"a": 10.244, "b": 5.983, "c": 7.662, "beta": 102.15}, "sites": [["Sr", "8f", 0.1475, 0.1345, 0.143], ["Rh", "8f", 0.1329, 0.3618, 0.5099], ["Ga", "4e", 0, 0.5827, 0.25]], "relaxed_in": "r²SCAN", "starting_structure": "a calculated one from the Open Quantum Materials Database"}, "values": {"plasma_frequency_eV": 2.95, "rms_fermi_velocity_1e5_m_per_s": 4.49, "resistivity_times_mean_free_path_1e-16_ohm_m2": 27.1, "lowest_plasma_frequency_eV": 2.72, "highest_plasma_frequency_eV": 3.29, "resistivity_times_mean_free_path_along_best_axis_1e-16_ohm_m2": 22.4, "resistivity_times_mean_free_path_along_worst_axis_1e-16_ohm_m2": 31.3}, "ground_state": {"method": "r²SCAN", "program": "dft", "energy_above_hull_meV_per_atom": 0, "magnetic_order": "none"}, "notes_on_the_results": {"notes": ["The plasma frequency is 3.29 eV along [10−1], 2.82 at 16° from [101] and 2.72 along b, with a root mean square of 2.95. On their own k-mesh, these sums have 0.38 states per eV and atom at the Fermi level.", "The resistivity times λ is 22.4 × 10⁻¹⁶ Ω m² at 6° from [10−1], 29.3 along b and 31.3 at 10° from [101], with a harmonic mean of 27.1."]}, "run_times": {"this_property": ["r²SCAN single point with band energies, 5 runs (10 atoms, 192 k-points): from 12 s (bands at 93 k-points) to 42 s (bands at 690 k-points) on 16 vCPUs (AMD EPYC), summing to 2.0 min.", "BoltzTraP2, band interpolation and Boltzmann transport, 3 runs (10 atoms, 5 bands): from 3 s (93 irreducible k-points) to 5 s (690 irreducible k-points) on 4 vCPUs (AMD EPYC), summing to 12 s.", "Together these used 33 vCPU-minutes."]}}